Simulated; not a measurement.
{"formula": "BaTiO3", "space_group": "P4mm", "property": "the elastic constants, and the bulk, shear and Young's moduli", "method": {"name": "small strains, starting from the crystal as relaxed in RPBE", "program": "our DFT code", "run_in": "RPBE", "as_run": ["Our DFT code strained the relaxed crystal, in RPBE."], "in_general": "The cell is strained slightly along each independent direction, its atoms are relaxed, and the elastic constants are read from the stresses, in the ground state's own method and magnetic order. The moduli are Hill's means for a dense polycrystal at 0 K. They say how a perfect crystal gives at first, and nothing of when it yields or breaks. Our DFT code, VASP or ABINIT gives the forces and stresses, and our own scripts fit the constants to them. Outside our DFT code they also relax the atoms, and they correct VASP's stress for its cutoff."}, "notes": ["Our DFT code strained the relaxed crystal, in RPBE."], "caution": "Some of these results are doubtful; see the notes after them.", "values": {"bulk_modulus_in_GPa": null, "shear_modulus_in_GPa": null, "Young's_modulus_in_GPa": null}, "structure": {"cell": {"a": 3.986, "c": 4.447}, "sites": [["Ba", "1a", 0, 0, 0], ["Ti", "1b", 0.5, 0.5, 0.4907], ["O", "1b", 0.5, 0.5, 0.0882], ["O", "2c", 0.5, 0, 0.5557]], "relaxed_in": "RPBE", "starting_structure": "a measured one from the Crystallography Open Database"}, "notes_on_the_results": {"notes": ["Stiffness: no reliable result. Two cells with opposite strains lie on average 0.79 meV per atom lower than they would if their stress were linear in the strain, so the stresses give no reliable elastic constants. That happens where the atoms are about to shift off their places, and any strain of that kind tips them.", "A linear fit to the stresses all the same gives, in GPa, C₁₁ = 217, C₁₂ = 98.1, C₁₃ = 63.4, C₃₃ = 43.2, C₄₄ = 24.4, C₆₆ = 104 (atoms relaxed under strains of about 1%, x along a and y in the plane of a and b). Hill's mean of those gives a bulk modulus of 70.3 GPa and a shear modulus of 35.1 GPa. These numbers may be far off, and don't count as results."]}, "run_times": {"this_calculation": ["Our DFT code, RPBE relaxation in a fixed cell for the elastic constants, 5 runs (5 atoms, 250 k-points): from 4 s (3 steps) to 22 s (8 steps) on 4 vCPUs, summing to 75 s."]}}